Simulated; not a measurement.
{"formula": "Rb2SrThS4", "space_group": "P2/m", "property": "point defect", "of": {"defect": "Nb on Th's site"}, "method": {"name": "r²SCAN+rVV10 supercell at one k-point, searched from several starting structures in PBEsol, corrected for its size, and set against HSE06's band edges", "program": "VASP 6.6.1, with our DFT code for the band edges and the permittivity, and pydefect 0.10.1 for the correction"}, "notes": ["Charges from +1 to −3 were calculated, in a supercell of 48 atoms whose images lie 11.3 Å apart. There, at one mean-value k-point, away from Γ, VASP relaxed 24 defect structures with PBEsol, and then, with r²SCAN+rVV10, the best at each charge that the defect held. A relaxation stops, often at its first step in the second functional, once it is predicted to gain under 4 meV more in the first or 8 meV in the second, and that gain is counted. One that runs out of steps may have up to 50 meV left. The size correction (after Kumagai and Oba) uses a static permittivity of 7.2 to 12.3 by axis.", "Each charge's spin was chosen at a k-point that splits degenerate levels, and in PBEsol unless another came close there, so a higher one may be the true one. Only the nearest neighbours are listed, so longer bonds may be left out. HSE06 often makes so wide a gap too narrow, by a few tenths of an eV or, in the widest, by over 2 eV, so levels may lie further from one edge or both than is given, and one just inside the true gap may be missed. The edges' error also passes into the formation energies of charged states, and of those with a shallow or localised carrier.", "The remaining notes are on the crystal's structure and ground state.", "The gap in r²SCAN+rVV10 is typically 20 to 30% too narrow, by our tests."], "caution": "Some of these results are doubtful; see the notes after them.", "values": {"host_band_gap_eV": 3.2, "stable_charges": [1, 0, -1], "further_charges_may_be_stable": true, "transition_levels": [{"charges": "+1/0", "above_valence_band_eV": 1.57, "below_conduction_band_eV": 1.64}, {"charges": "0/-1", "above_valence_band_eV": 2.57, "below_conduction_band_eV": 0.64}], "formation_energy_with_fermi_level_at_valence_band_top_eV": {"+1": -0.03, "0": 1.54, "-1": 4.11, "-2": 7.33}, "formation_energy_with_fermi_level_in_mid_gap_eV": 1.54, "growth_for_these_energies": {"favours_the_defect": "most", "chemical_potentials_from_elements_at_0_K_eV": {"Nb": -0.06, "Th": -3.09}, "in_equilibrium_with": ["solid Rb₂ThS₃ from Alexandria", "solid Rb₂S from the Materials Project", "solid RbNb₆S₈ from the Materials Project", "solid Rb₃NbS₄ from the Materials Project"]}, "unpaired_electrons": {"+1": 0, "0": 1, "-1": 2}, "capture_of_a_carrier": {"charge_before": 1, "captures": "electron", "zero_phonon_line_eV": 1.63, "relaxation_energy_eV": 0.5, "mean_phonon_energy_meV": 34, "huang_rhys_factor": 14.7, "classical_barrier_to_nonradiative_capture_eV": 0.65, "emission_peak_if_radiative_eV": 1.14, "emission_width_at_300_K_eV": 0.4}}, "structure": {"cell": {"a": 7.405, "b": 4.277, "c": 7.987, "beta": 107.87}, "sites": [["Rb", "1a", 0, 0, 0], ["Rb", "1e", 0.5, 0.5, 0], ["Sr", "1f", 0, 0.5, 0.5], ["Th", "1g", 0.5, 0, 0.5], ["S", "2m", 0.2556, 0, 0.701], ["S", "2n", 0.2831, 0.5, 0.3007]], "relaxed_in": "r²SCAN+rVV10", "starting_structure": "a calculated one from the Alexandria database"}, "ground_state": {"method": "r²SCAN+rVV10", "program": "our DFT code", "energy_above_hull_meV_per_atom": 1, "magnetic_order": "none"}, "notes_on_the_results": {"notes": ["Aligned by the mean electrostatic potential, HSE06's valence-band top lies 0.37 eV below r²SCAN+rVV10's, and its conduction-band bottom 0.17 eV above r²SCAN+rVV10's, whose gap is 2.66 eV with the supercell's settings. These values leave out spin–orbit coupling, which hardly changes the ground state's gap. Unless it is said below, a deep level stays put while those edges move, so its depth changes by that edge's shift.", "At a charge of +1, it has 6 S at 2.45 to 2.59 Å, where Th had 6 S at 2.76 to 2.85 Å. At a charge of 0, with one unpaired electron and 88% of the atoms' spin on one Nb, it has 6 S at 2.46 to 2.68 Å, where Th had 6 S at 2.76 to 2.85 Å. At a charge of −1, with two unpaired electrons and 94% of the atoms' spin on one Nb, it has 6 S at 2.60 to 2.78 Å, where Th had 6 S at 2.76 to 2.85 Å.", "These energies put the crystal 1 meV per atom above its competing phases of other formulas, which is within the functional's error, so it is taken as level with them, which narrows the chemical potentials' range or fixes them.", "At a charge of +1 the defect can capture an electron from the conduction-band bottom, which frees 1.63 eV. The atoms then move, by 1.7 amu^½ Å in mass-weighted distance, and give 0.50 eV to phonons, so the emission peaks at 1.14 eV. Of that relaxation, 0.24 eV is the correction for the cell's size, mostly for the ions' polarisation beyond it. The motion and its forces are only those within the cell. By the forces that set off that motion, the phonons' mean energy is 34 meV, and so the Huang–Rhys factor is 15. That makes the band 0.31 eV wide at half its height in the cold, and 0.40 eV at 300 K. The two states' parabolas cross 0.65 eV up, which is the classical barrier to capture without light. Any error in HSE06's gap passes into these energies. Stiff modes rule the phonons' mean energy, so the Huang–Rhys factor is a lower bound. This isn't the light of a transition within Nb's own d or f shells, which wasn't calculated. In our tests in GaN, this method's emission peaks were 0.15 to 0.9 eV too low.", "Where Nb has a partly filled d or f shell, its levels are less sure, since r²SCAN misplaces such a shell. At a charge of −3 a state with four unpaired electrons lay lowest in PBEsol, but had some of its charge in a band. So the one that was kept, with no unpaired electrons, may be an excited state, and that charge more stable than it seems. Much of the conduction-band bottom lies on Th, whose 5f levels r²SCAN+rVV10 misplaces, so the defect's levels are less sure than usual.", "With the Fermi level at the valence-band top, the formation energy is 11.87 eV at a charge of −3. By these runs that charge is never stable, and in a larger cell the defect may not keep it.", "With the Fermi level less than 0.03 eV above the valence-band top its energy is below zero, so it would form until it had pushed the Fermi level back."], "on_the_method": {"known_error": "Twenty donors' levels were 0.15 eV from measured ones on average, but the seven deeper than 0.1 eV were 0.4 off and the worst 1.4; formation energies were 0.5 eV off for Schottky and Frenkel pairs, nearly all in halides, and a like calculation of neutral oxygen vacancies was 0.8 eV off."}}, "run_times": {"this_property": ["Our DFT code, r²SCAN single point, 2 runs (8 atoms): 8 s (36 k-points) and 12 s (168 k-points) on 4 vCPUs.", "Our DFT code, r²SCAN single point with band energies, 3 runs (8 atoms): from 12 s (36 k-points, bands at 30 k-points) to 15 s (36 k-points, bands at 108 k-points) on 4 vCPUs, summing to 40 s.", "Our DFT code, HSE06 single point with band energies (8 atoms, 48 k-points, bands at 4 k-points): 67 s on 16 vCPUs (Intel Xeon).", "Our DFT code, r²SCAN DFPT Γ-point phonons, permittivity and Born charges with their ground state (8 atoms, 60 k-points, further k-points of its own for the field's response): 36 s on 16 vCPUs (Intel Xeon).", "pydefect, finite-size charge corrections, 28 runs: 2 to 4 s each on 4 vCPUs (AMD EPYC), summing to 66 s.", "Its runs, timed or not, include those on the perfect crystal, and any on an element, but not those behind its hull of competing phases."]}}